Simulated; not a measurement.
{"formula": "C17H13F3N2O3S", "space_group": "P-1", "property": "relaxed structure and formation energy", "method": {"name": "r²SCAN+rVV10", "program": "dft", "known_error": "On molecular and organic crystals with hydrogen in our tests, none with a Hubbard U, it put 14 formation energies 0.1 eV per atom below their measured enthalpies, and made volumes 5% too small, on average. Its competing phases and elements may have used any of our builds. Put on one zero, their energies agreed within 0.13 meV per atom in nine of ten, but about one magnetic run in fifty ended in another state."}, "notes": ["The hull is built from a list of measured and predicted phases of these elements, in the same method. Most of those were relaxed by a learned potential and then loosely by DFT, which in a few left the potential's cell as it was.", "The formation energy leaves out zero-point energy, which matters with so much hydrogen.", "The cohesive energy is relative to free atoms, and not to free molecules.", "An organic compound can lie far above the hull and still keep, since its bonds change only over high barriers.", "The groups are judged by their atoms' distances, and leave out bonds to metals.", "A label such as C1 counts that element's sites, in the structure's order.", "The formation energy is relative to graphite, H₂ molecules, O₂ molecules, N₂ molecules, orthorhombic S₈ and F₂ molecules.", "Our list of phases has no other structure of this formula, so none was compared.", "In a crystal of molecules, the gap in r²SCAN+rVV10 was typically 35 to 45% narrower than by G₀W₀ in our tests."], "values": {"formation_energy_eV_per_atom": -0.217, "energy_above_hull_meV_per_atom": 394, "cohesive_energy_eV_per_atom": 4.97, "band_gap_eV": 2.56, "gap_is_direct": false, "least_direct_gap_eV": 2.63, "density_g_per_cm3": 1.52, "volume_Å3_per_atom": 10.68, "magnetic_order": "none", "covalent_groups_of_non_metals_per_formula_unit": {"C16H13N2": 1, "CF3O3S": 1}, "dimensions_of_bonding": 0, "is_polar": false, "nearest_neighbours_Å": {"C–H": 1.07, "C–C": 1.2, "C–N": 1.33, "C–F": 1.34, "O–S": 1.45}, "neighbours": {"C1, C9, C10, C12, C13 and C16": "1 H at 1.08 Å and 2 C at 1.38 to 1.41 Å (C–C–C 117 to 120°)", "C2": "3 C at 1.41 Å", "C3, C5 and C8": "2 C (1 at 1.20 to 1.21 and 1 at 1.40 to 1.45 Å) (174 to 176° apart)", "C4": "2 H at 1.09 and 1.10 Å (107° apart) and 2 C at 1.45 and 1.53 Å (C–C–C 111°)", "C6": "1 H at 1.07 Å and 1 C at 1.20 Å", "C7": "2 H at 1.09 Å (109° apart), 1 N at 1.47 Å and 1 C at 1.53 Å (N–C–C 111°)", "C11": "2 N at 1.33 and 1.37 Å and 1 C at 1.40 Å", "C14 and C17": "1 H at 1.08 Å, 1 N at 1.33 to 1.34 Å and 1 C at 1.38 to 1.39 Å (N–C–C 120 to 123°)", "C15": "3 F at 1.34 Å and 1 S at 1.84 Å", "H1, H2, H3, H4, H5, H6, H7, H8, H9, H10, H11, H12 and H13": "1 C at 1.07 to 1.10 Å", "O1, O2 and O3": "1 S at 1.45 to 1.46 Å", "N1": "3 C (1 at 1.34, 1 at 1.37 and 1 at 1.47 Å)", "N2": "2 C at 1.33 Å (118° apart)", "S": "3 O (2 at 1.45 and 1 at 1.46 Å) and 1 C at 1.84 Å", "F1, F2 and F3": "1 C at 1.34 Å"}, "lowest_mixture_of_other_formulas": [{"formula": "C", "share_of_atoms": 0.423}, {"formula": "NH4HF2", "space_group": "Pmna", "share_of_atoms": 0.308, "formation_energy_eV_per_atom": -1.183, "structure_is_from": "the Materials Project"}, {"formula": "NH4HCO3", "space_group": "Pccn", "share_of_atoms": 0.128, "formation_energy_eV_per_atom": -0.965, "structure_is_from": "the Materials Project"}, {"formula": "H2O", "space_group": "R-3", "share_of_atoms": 0.115, "formation_energy_eV_per_atom": -1.067, "structure_is_from": "the Materials Project"}, {"formula": "S", "share_of_atoms": 0.026}], "energy_above_that_mixture_meV_per_atom": 394}, "structure": {"cell": {"a": 7.469, "b": 10.021, "c": 11.788, "alpha": 81.02, "beta": 79.85, "gamma": 74.89}, "sites": [["C", "2i", 0.0541, 0.3786, 0.3512], ["C", "2i", 0.0629, 0.3078, 0.4636], ["C", "2i", 0.0618, 0.7749, 0.4834], ["C", "2i", 0.0557, 0.0222, 0.8059], ["C", "2i", 0.0725, 0.8865, 0.8729], ["C", "2i", 0.0707, 0.7777, 0.9327], ["C", "2i", 0.1498, 0.8983, 0.1913], ["C", "2i", 0.1595, 0.8503, 0.43], ["C", "2i", 0.1832, 0.4566, 0.3037], ["C", "2i", 0.2017, 0.3169, 0.5268], ["C", "2i", 0.2635, 0.9409, 0.3641], ["C", "2i", 0.3215, 0.4641, 0.3662], ["C", "2i", 0.3307, 0.3939, 0.4776], ["C", "2i", 0.3426, 0.062, 0.1822], ["C", "2i", 0.3815, 0.4047, 0.9206], ["C", "2i", 0.4452, 0.1263, 0.2329], ["C", "2i", 0.457, 0.0872, 0.3501], ["H", "2i", 0.0543, 0.6267, 0.697], ["H", "2i", 0.0663, 0.6839, 0.9887], ["H", "2i", 0.1221, 0.0138, 0.7158], ["H", "2i", 0.126, 0.0845, 0.8431], ["H", "2i", 0.1611, 0.7939, 0.2367], ["H", "2i", 0.174, 0.5129, 0.218], ["H", "2i", 0.2187, 0.8915, 0.1022], ["H", "2i", 0.2064, 0.2643, 0.6141], ["H", "2i", 0.3303, 0.0807, 0.0906], ["H", "2i", 0.4205, 0.5266, 0.3287], ["H", "2i", 0.4372, 0.3987, 0.5274], ["H", "2i", 0.4585, 0.8719, 0.6045], ["H", "2i", 0.5178, 0.2005, 0.1814], ["O", "2i", 0.1326, 0.3345, 0.8288], ["O", "2i", 0.3718, 0.1492, 0.9158], ["O", "2i", 0.4576, 0.2844, 0.7326], ["N", "2i", 0.2537, 0.9697, 0.2472], ["N", "2i", 0.3662, 0.9972, 0.4148], ["S", "2i", 0.329, 0.2794, 0.8401], ["F", "2i", 0.2662, 0.4177, 0.0215], ["F", "2i", 0.362, 0.5301, 0.8588], ["F", "2i", 0.4419, 0.6376, 0.0553]], "relaxed_in": "r²SCAN+rVV10", "before_relaxation": {"source": "a measured one from the Crystallography Open Database", "space_group": "P-1", "cell": {"a": 7.498, "b": 10.524, "c": 11.758, "alpha": 81.46, "beta": 79.58, "gamma": 75.55}, "sites": [["C", "2i", 0.0438, 0.3713, 0.3511], ["C", "2i", 0.0602, 0.305, 0.4623], ["C", "2i", 0.0597, 0.7802, 0.4825], ["C", "2i", 0.0621, 0.0209, 0.8023], ["C", "2i", 0.081, 0.8888, 0.8658], ["C", "2i", 0.0843, 0.7853, 0.9205], ["C", "2i", 0.1412, 0.9043, 0.1907], ["C", "2i", 0.1533, 0.8531, 0.4301], ["C", "2i", 0.1656, 0.4522, 0.3024], ["C", "2i", 0.1965, 0.3206, 0.522], ["C", "2i", 0.2565, 0.9433, 0.3645], ["C", "2i", 0.3007, 0.4659, 0.3622], ["C", "2i", 0.3169, 0.3999, 0.4714], ["C", "2i", 0.3368, 0.0599, 0.184], ["C", "2i", 0.3774, 0.3954, 0.9198], ["C", "2i", 0.4367, 0.1216, 0.2363], ["C", "2i", 0.4448, 0.0859, 0.3532], ["H", "2i", 0.0485, 0.6387, 0.6904], ["H", "2i", 0.0869, 0.7018, 0.9646], ["H", "2i", 0.1169, 0.0133, 0.7197], ["H", "2i", 0.1323, 0.0713, 0.8351], ["H", "2i", 0.1481, 0.8132, 0.2289], ["H", "2i", 0.1554, 0.4985, 0.2273], ["H", "2i", 0.1975, 0.8991, 0.1081], ["H", "2i", 0.2065, 0.2763, 0.5979], ["H", "2i", 0.3307, 0.0798, 0.1031], ["H", "2i", 0.3832, 0.5211, 0.3278], ["H", "2i", 0.411, 0.4091, 0.5118], ["H", "2i", 0.4828, 0.8747, 0.6102], ["H", "2i", 0.498, 0.1866, 0.1934], ["O", "2i", 0.1427, 0.3134, 0.8306], ["O", "2i", 0.3858, 0.1511, 0.9171], ["O", "2i", 0.4636, 0.2786, 0.7342], ["N", "2i", 0.2477, 0.9712, 0.2481], ["N", "2i", 0.3549, 0.9982, 0.4175], ["S", "2i", 0.3369, 0.2713, 0.8414], ["F", "2i", 0.2688, 0.4022, 0.0222], ["F", "2i", 0.3427, 0.5144, 0.861], ["F", "2i", 0.4468, 0.6309, 0.063]]}}, "measured": ["Measured at 150 K: a = 7.498 Å, b = 10.524 Å, c = 11.758 Å, α = 81.46°, β = 79.58° and γ = 75.55° (Organic & biomolecular chemistry, 2011; COD 7151648). The relaxed volume is 5.2% smaller. In the measured cell, the relaxed fractional coordinates put every atom but H within 0.25 Å of its measured place, and every H within 0.35 Å. A measured place of H is often rough, above all where it was found with X-rays, which hardly see H and put it too near the atom that it is bonded to. One C atom's nearest C in the measured crystal lies at 1.18 Å, and in the relaxed one those two lie 1.20 Å apart. Either the calculation or the measurement may be at fault, since published coordinates are often much less sure than the cell."], "notes_on_the_results": {"notes": ["DFT reaches this structure both by itself and after a learned potential has taken the relaxation's first steps. No distortion of lower symmetry was looked for, except any that an order of spins or orbitals brings, so the crystal may be unstable against one.", "Its volume ends 5% smaller than in the measured structure from which it began. The calculation leaves out thermal and zero-point expansion.", "The strongest bonds, judged by their lengths, form separate C₁₆H₁₃N₂ and CF₃SO₃ groups, and the shortest contact between those is H–O at 2.06 Å. Between atoms other than H it is C–O at 2.81 Å.", "No moments survive from a start with parallel spins.", "The band gap is indirect, from the zone-boundary point k = (0, 0, 0.5) to the zone-boundary point k = (0, 0.5, 0.5). The least direct gap lies at a point near k = (0.06, 0.25, 0.44). Here k is in the reciprocal axes of the conventional cell."]}, "run_times": {"relaxation_and_ground_state": ["The learned potential PET-MAD, first guess at the structure, which DFT may not use (78 atoms): 59 s on 4 vCPUs (AMD EPYC).", "r²SCAN+rVV10 single point, 2 runs (78 atoms, 12 k-points, spin-polarised): 19 to 34 s each on 16 vCPUs (Intel Xeon).", "r²SCAN+rVV10 relaxation, 5 runs (78 atoms): from 7 s (12 k-points, 2 steps) to 50 s (8 k-points, 14 steps) on 16 vCPUs, summing to 2.7 min.", "r²SCAN+rVV10 single point with band energies, 2 runs (78 atoms, 12 k-points): 23 s (bands at 68 k-points) and 37 s (bands at 59 k-points) on 16 vCPUs.", "Together these used 78 vCPU-minutes."]}}